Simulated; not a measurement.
{"formula": "ScTiSe3", "space_group": "C2/m", "property": "electric field gradients and quadrupole couplings", "method": {"name": "r²SCAN", "program": "dft", "known_error": "In our tests on 74 crystals, none a known magnet or with a U, 83 quadrupole couplings lay typically 10% from the measured ones, but small ones can be far off, and in four salts with nearly degenerate d orbitals Fe's Mössbauer splittings were mostly 1.6 to 3 times too large."}, "notes": ["The gradients are for atoms at rest. Vzz is the tensor's principal value of largest size. A coupling is the size of eQVzz/h, for the isotope's tabulated quadrupole moment Q (Stone, IAEA, INDC(NDS)-0833, 2021). A site's number counts its element's sites in the structure's order.", "The gradients are those of the magnetic state, whose order, uneven filling of the orbitals or slight distortion can give a site a gradient or an asymmetry that the structure's symmetry forbids. Where it makes a site's atoms differ, the largest is given. An NQR line leaves out the hyperfine field of that order, which would split it.", "The remaining notes are on the crystal's structure and ground state.", "r²SCAN can give a metal moments that are too large, or that the real one lacks, and can choose the wrong order."], "caution": "Some of these results are doubtful; see the notes after them.", "structure": {"cell": {"a": 6.495, "b": 11.466, "c": 6.466, "beta": 109.24}, "sites": [["Sc", "4g", 0, 0.1663, 0], ["Ti", "4h", 0, 0.3472, 0.5], ["Se", "4i", 0.2601, 0, 0.25], ["Se", "8j", 0.2426, 0.1755, 0.7367]], "relaxed_in": "r²SCAN", "starting_structure": "a calculated one from the Alexandria database"}, "values": {"sites": {"Sc": {"Vzz_1e21_V_per_m2": 0.67, "asymmetry": 0.09, "Vzz_axis": "towards a neighbouring Se", "isotope": "45Sc", "quadrupole_coupling_size_MHz": 3.54, "highest_NQR_line_MHz": 0.758}, "Ti": {"Vzz_1e21_V_per_m2": -3.32, "asymmetry": 0.58, "isotope": "49Ti", "quadrupole_coupling_size_MHz": 19.9, "highest_NQR_line_MHz": 4.11}, "Se1": {"Vzz_1e21_V_per_m2": -4.62, "asymmetry": 0.23}, "Se2": {"Vzz_1e21_V_per_m2": -4.85, "asymmetry": 0.32}}}, "ground_state": {"method": "r²SCAN", "program": "dft", "energy_above_hull_meV_per_atom": 76, "magnetic_order": "antiferromagnetic"}, "notes_on_the_results": {"notes": ["At Ti, Se1 and Se2, a coarser mesh of k-points may change the gradient by up to a quarter, or by 0.04 × 10²¹ V/m² where it is small.", "The remaining notes are on the crystal's structure and ground state.", "The ground state's bands, in r²SCAN, touch or overlap only slightly, and that functional can close a real gap."]}, "run_times": {"this_property": ["r²SCAN single point with electric field gradients, 2 runs (20 atoms, spin-polarised): 2.5 min (245 k-points) and 3.0 min (432 k-points) on 16 vCPUs (Intel Xeon)."]}}